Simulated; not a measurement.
{"formula": "YbPt2Si2", "space_group": "I4/mmm", "property": "optical response and colour of a metal", "method": {"name": "r²SCAN", "program": "dft", "known_error": "In our tests on 21 metals, its reflectance near 633 nm missed the measured one by 4 percentage points in the median, but by 19 to 28 in copper, TiN and AuAl₂, and in an earlier test by 38 in VN."}, "notes": ["The spectrum is that of independent particles, without local fields or spin–orbit coupling. The free electrons' damping isn't calculated, but taken as 0.1 eV. The transitions between bands are smeared by 0.1 eV, and their lifetimes, which would smooth peaks and dips, are left out.", "A reflectance is a flat surface's at normal incidence, and the colour is that of its mirror reflection in daylight. They and ε are means over polarisations. The film is free-standing and has that mean ε, and the sunlight is AM1.5G. The sphere is far smaller than the wavelength, and a value for a range is a mean over photon energy. The dip is the lowest clear local minimum from 390 to 750 nm, and its place is only rough.", "Correlation, which makes the electrons of a narrow f band heavier, is left out, so the real plasma energies are probably lower. r²SCAN misplaces the f levels of Yb, so the transitions from or to them are unreliable.", "The lowest plasmon is taken as the first energy at which ε₁ rises through zero with an ε₂ under 2, or under 5 if that zero is sharp. The strongest peak of energy loss can lie far higher. Over 8 eV ε₁ often grazes zero, so the plasmon can be many eV wide, and another zero could have counted. Its energy hasn't been tested against measurement.", "The remaining notes are on the crystal's structure and ground state.", "A real form can lie above another if it is made at high pressure or temperature. DFT can also misrank two forms, as r²SCAN puts rutile above anatase, and hcp Co above bcc.", "r²SCAN binds trivalent Yb too weakly, by about 0.6 eV for each Yb atom beyond its usual error, and divalent YbCl₂ by 0.4, in our tests against measurement. It also puts Yb's filled 4f levels too high, which narrows the gap of a compound of divalent Yb or closes it."], "caution": "The crystal's structure or ground state is in some doubt; see the notes after the results.", "structure": {"cell": {"a": 4.171, "c": 9.821}, "sites": [["Yb", "2a", 0, 0, 0], ["Pt", "4d", 0, 0.5, 0.25], ["Si", "4e", 0, 0, 0.3802]], "relaxed_in": "r²SCAN", "starting_structure": "a calculated one from the Materials Project"}, "values": {"unscreened_plasma_energy_of_free_electrons_eV": 4.65, "least_unscreened_plasma_energy_over_polarisations_eV": 4.17, "polarisation_of_plasmon_and_onset": "across c", "lowest_plasmon_eV": 18.43, "interband_onset_eV": null, "reflectance_percent": {"450 nm": 41, "550 nm": 55, "633 nm": 62, "650 nm": 63}, "permittivity_at_633_nm": {"ε1": -7.7, "ε2": 12}, "dip_in_reflectance": {"wavelength_nm": 400, "reflectance_percent": 31}, "interband_ε2": {"0.5 eV": 81, "0.75 eV": 46, "1 eV": 35, "1.25 eV": 27, "1.5 eV": 20, "2 eV": 12, "3 eV": 6.7, "5 eV": 7.6}, "plasmonic_quality_−ε1/ε2_at_633_nm": 0.63, "colour_CIELAB": {"L*": 79, "a*": 3, "b*": 15, "C*": 15}, "sunlight_absorbed_by_an_opaque_piece_percent": 38, "daylight_through_a_10_nm_film_percent": 41, "width_of_hyperbolic_range_eV": 0.0, "absorption_of_a_small_sphere_in_water_um2_per_um3": {"400 to 700 nm": 28, "700 to 1350 nm": 5.1}, "mean_interband_ε2_from_800_to_2500_nm": 39}, "ground_state": {"method": "r²SCAN", "program": "dft", "energy_above_hull_meV_per_atom": 60, "magnetic_order": "none"}, "notes_on_the_results": {"notes": ["The free electrons' plasma energy is 4.65 eV (4.9 across c and 4.2 along c). The plasmon is given for light polarised across c, where the crystal conducts best. That polarisation's ε₁ first rises through zero at 2.52 eV, but with an ε₂ of 7.9 that is too damped to count as a plasmon. The lowest zero that is sharp, or has little loss, is the plasmon at 18.43 eV.", "Up to 8 eV, the mean ε₂ of the transitions between bands has a local peak of 8.6 at 3.8 eV. For light polarised across c, the ε₂ of the transitions between bands is already over 1 at 0.3 eV, the lowest energy that is looked at, so no onset is given. A clear window, in which it stays under 1 just above the plasmon, is looked for only where the plasmon lies under 5 eV.", "At 633 nm, depending on the polarisation, it reflects 61% across c and 64% along c, a contrast of 3 points.", "Between 0.5 and 5 eV, a small sphere of it in water absorbs with its most prominent peak at 2.85 eV, where its cross-section for each volume is 39 μm² per μm³ and ε is −2.1 + 4.6i for the polarisation that absorbs most. By 5 eV that cross-section has risen further, to 51. The sphere's plasmon needs ε₁ near −3.5 and a small ε₂.", "From 2.52 eV to 3.03 eV, ε₁ is negative for one polarisation and positive for another, and that is the widest of several such stretches. But to count as hyperbolic it has to be larger in size than ε₂ in both, and no such range is 0.05 eV wide. Within that stretch it comes nearest at 2.96 eV, where ε is 1.6 + 8.2i across c and −0.79 + 4.1i along c.", "The remaining notes are on the crystal's structure and ground state.", "The crystal lies 60 meV per atom above another structure of this formula, one built by analogy with a form of ErPt₂Si₂, in space group P4/nmm.", "Spin–orbit coupling takes the ground state's density of states at the Fermi level from 0.79 to 1.20 per eV per atom. So large a change may come from a sharp peak, and is then unreliable."]}, "run_times": {"this_property": ["r²SCAN single point with independent-particle optics (5 atoms, 864 k-points, 41 empty bands): 3.9 min on 4 vCPUs (AMD EPYC)."]}}